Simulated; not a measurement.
{"formula": "BaCaTe2", "space_group": "R-3m", "property": "electric field gradients and quadrupole couplings", "method": {"name": "r²SCAN+rVV10", "program": "dft", "known_error": "In our tests on 74 crystals, 83 quadrupole couplings of various elements lay typically 10% from the measured ones, and within 25% four times in five, though small ones can be far off."}, "notes": ["The gradients are for atoms at rest. Vzz is the tensor's principal value of largest size. A coupling is the size of eQVzz/h, for the isotope's tabulated quadrupole moment Q (Stone, IAEA, INDC(NDS)-0833, 2021).", "Spin–orbit coupling is left out, which can move the gradients at and beside Te. In our tests it moved some heavy elements' by next to nothing, and Bi's in Bi₂Se₃ by over half.", "The remaining notes are on the crystal's structure and ground state.", "The gap in r²SCAN+rVV10 is typically 20 to 30% too narrow, by our tests.", "With spin–orbit coupling a gap in r²SCAN+rVV10 is usually too narrow, so it needn't be nearer the real one than the gap without."], "values": {"sites": {"Ba": {"Vzz_1e21_V_per_m2": -1.95, "asymmetry": 0.0, "Vzz_axis": "along c", "isotope": "137Ba", "quadrupole_coupling_size_MHz": 11.1, "highest_NQR_line_MHz": 5.56}, "Ca": {"Vzz_1e21_V_per_m2": 0.35, "asymmetry": 0.0, "isotope": "43Ca", "quadrupole_coupling_size_MHz": 0.345, "highest_NQR_line_MHz": 0.074}, "Te": {"Vzz_1e21_V_per_m2": -0.84, "asymmetry": 0.0}}}, "structure": {"cell": {"a": 4.718, "c": 23.214}, "sites": [["Ba", "3a", 0, 0, 0], ["Ca", "3b", 0, 0, 0.5], ["Te", "6c", 0, 0, 0.2415]], "relaxed_in": "r²SCAN+rVV10", "starting_structure": "a calculated one from the Alexandria database"}, "ground_state": {"method": "r²SCAN+rVV10", "program": "dft", "energy_above_hull_meV_per_atom": 25, "magnetic_order": "none"}, "run_times": {"this_property": ["r²SCAN+rVV10 single point with electric field gradients (4 atoms, 256 k-points): 10 s on 4 vCPUs (AMD EPYC)."]}}